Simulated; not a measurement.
{"formula": "Tl5PaS6", "space_group": "C2/m", "property": "optical response and colour of a metal", "method": {"name": "r²SCAN+rVV10", "program": "dft", "known_error": "In our tests on 21 metals, its reflectance near 633 nm missed the measured one by 4 percentage points in the median, but by 19 to 28 in copper, TiN and AuAl₂, and in an earlier test by 38 in VN."}, "notes": ["The spectrum is that of independent particles, without local fields or spin–orbit coupling. The free electrons' damping isn't calculated, but taken as 0.1 eV. The transitions between bands are smeared by 0.1 eV, and their lifetimes, which would smooth peaks and dips, are left out.", "A reflectance is a flat surface's at normal incidence, and the colour is that of its mirror reflection in daylight. They and ε are means over polarisations. The film is free-standing and has that mean ε, and the sunlight is AM1.5G. The sphere is far smaller than the wavelength, and a value for a range is a mean over photon energy.", "Correlation, which makes the electrons of a narrow f band heavier, is left out, so the real plasma energies are probably lower. r²SCAN+rVV10 misplaces the f levels of Pa, so the transitions from or to them are unreliable.", "The lowest plasmon is taken as the first energy at which ε₁ rises through zero with an ε₂ under 2, or under 5 if that zero is sharp. The strongest peak of energy loss can lie far higher.", "The remaining notes are on the crystal's structure and ground state.", "Few compounds of Pa have been made, so a missing competing phase is likelier than usual."], "values": {"unscreened_plasma_energy_of_free_electrons_eV": 1.85, "least_unscreened_plasma_energy_over_polarisations_eV": 1.32, "polarisation_of_plasmon_and_onset": "in the direction in which the crystal conducts best", "lowest_plasmon_eV": 0.74, "interband_onset_eV": null, "width_of_clear_window_above_plasmon_eV": 0.0, "reflectance_percent": {"450 nm": 33, "550 nm": 28, "633 nm": 29, "650 nm": 29}, "permittivity_at_633_nm": {"ε1": 8.2, "ε2": 5.4}, "interband_ε2": {"0.5 eV": 4.2, "0.75 eV": 1.4, "1 eV": 5.2, "1.25 eV": 4.6, "1.5 eV": 5.6, "2 eV": 5.4, "3 eV": 9.1, "5 eV": 11}, "colour_CIELAB": {"L*": 60, "a*": 4, "b*": -6, "C*": 7}, "sunlight_absorbed_by_an_opaque_piece_percent": 69, "daylight_through_a_10_nm_film_percent": 56, "width_of_hyperbolic_range_eV": 0.2, "absorption_of_a_small_sphere_in_water_um2_per_um3": {"400 to 700 nm": 8.3, "700 to 1350 nm": 4.8}, "mean_interband_ε2_from_800_to_2500_nm": 3.9}, "structure": {"cell": {"a": 7.099, "b": 12.257, "c": 7.663, "beta": 106.75}, "sites": [["Tl", "2a", 0, 0, 0], ["Tl", "4g", 0, 0.3258, 0], ["Tl", "4h", 0, 0.1646, 0.5], ["Pa", "2d", 0, 0.5, 0.5], ["S", "4i", 0.2713, 0, 0.7214], ["S", "8j", 0.2219, 0.3474, 0.707]], "relaxed_in": "r²SCAN+rVV10", "starting_structure": "a calculated one from the Alexandria database"}, "ground_state": {"method": "r²SCAN+rVV10", "program": "dft", "energy_above_hull_meV_per_atom": 19, "magnetic_order": "none"}, "notes_on_the_results": {"notes": ["The free electrons' plasma energy is 1.85 eV (2.3 at 11° from a, 1.8 along b and 1.3 at 28° from c). The plasmon is given for light polarised in the direction in which the crystal conducts best. With the transitions between bands, the lowest plasmon lies at 0.74 eV, where that polarisation's ε₁ rises through zero and ε₂, with the free electrons' part, is 2.5. With such a loss a zero counts only if its width is under a fifth of its energy, and this one's width is 0.09 eV, which depends on the assumed damping.", "Up to 8 eV, the mean ε₂ of the transitions between bands has a local peak of 11 at 4.3 eV. For light polarised in the direction in which the crystal conducts best, the ε₂ of the transitions between bands is already over 1 at 0.3 eV, the lowest energy that is looked at, so no onset is given. It is over 1 at the plasmon, so no clear window, in which it would stay under 1, opens there.", "At 633 nm, depending on the polarisation, the reflectance runs from 27 to 31%, a contrast of 4 points.", "Between 0.5 and 5 eV, a small sphere of it in water absorbs with its most prominent peak at 0.68 eV, where its cross-section for each volume is 19 μm² per μm³ and ε is −4.1 + 2.3i for the polarisation that absorbs most. By 5 eV that cross-section has risen further, to 40. The sphere's plasmon needs ε₁ near −3.5 and a small ε₂.", "From 0.50 eV to 0.70 eV the crystal is hyperbolic: ε₁ is negative for one polarisation and positive for another, and in both larger in size than ε₂. The loss matters least at 0.58 eV, where ε is −13 + 3.7i at 8° from a and 5.8 + 1.6i nearly perpendicular to the ab plane. Its lower end is set by the positive ε₁, and just beyond it ε is 2.6 + 2.7i nearly perpendicular to the ab plane. Its upper end is set by the negative ε₁, and just beyond it ε is −2.0 + 2.3i at 6° from a."]}, "run_times": {"this_property": ["r²SCAN+rVV10 single point with independent-particle optics (12 atoms, 192 k-points, 158 bands, k·p interpolation between the k-points): 82 s on 16 vCPUs (Intel Xeon)."]}}